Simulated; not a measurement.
{"formula": "Ca2Au3InGe4", "space_group": "P-4m2", "property": "optical response and colour of a metal", "method": {"name": "r²SCAN", "program": "dft", "known_error": "In our tests on 21 metals, its reflectance near 633 nm missed the measured one by 4 percentage points in the median, but by 19 to 28 in copper, TiN and AuAl₂, and in an earlier test by 38 in VN."}, "notes": ["The spectrum is that of independent particles, without local fields or spin–orbit coupling. The free electrons' damping isn't calculated, but taken as 0.1 eV. The transitions between bands are smeared by 0.1 eV, and their lifetimes, which would smooth peaks and dips, are left out.", "A reflectance is a flat surface's at normal incidence, and the colour is that of its mirror reflection in daylight. They and ε are means over polarisations. The film is free-standing and has that mean ε, and the sunlight is AM1.5G. The sphere is far smaller than the wavelength, and a value for a range is a mean over photon energy. The dip is the lowest clear local minimum from 390 to 750 nm, and its place is only rough.", "r²SCAN puts the filled d bands of Au too high, so any transitions from them begin too low, in a true metal by some tenths of an eV.", "The lowest plasmon is taken as the first energy at which ε₁ rises through zero with an ε₂ under 2, or under 5 if that zero is sharp. The strongest peak of energy loss can lie far higher. Over 8 eV ε₁ often grazes zero, so the plasmon can be many eV wide, and another zero could have counted. Its energy hasn't been tested against measurement."], "values": {"unscreened_plasma_energy_of_free_electrons_eV": 4.23, "least_unscreened_plasma_energy_over_polarisations_eV": 2.88, "polarisation_of_plasmon_and_onset": "across c", "lowest_plasmon_eV": 13.51, "interband_onset_eV": null, "reflectance_percent": {"450 nm": 51, "550 nm": 50, "633 nm": 51, "650 nm": 51}, "permittivity_at_633_nm": {"ε1": 2.7, "ε2": 21}, "dip_in_reflectance": {"wavelength_nm": 720, "reflectance_percent": 49}, "interband_ε2": {"0.5 eV": 64, "0.75 eV": 30, "1 eV": 23, "1.25 eV": 19, "1.5 eV": 15, "2 eV": 20, "3 eV": 17, "5 eV": 6.1}, "colour_CIELAB": {"L*": 76, "a*": 1, "b*": 0, "C*": 1}, "sunlight_absorbed_by_an_opaque_piece_percent": 43, "daylight_through_a_10_nm_film_percent": 24, "width_of_hyperbolic_range_eV": 0.0, "absorption_of_a_small_sphere_in_water_um2_per_um3": {"400 to 700 nm": 14, "700 to 1350 nm": 6.8}, "mean_interband_ε2_from_800_to_2500_nm": 26}, "structure": {"cell": {"a": 4.295, "c": 11.438}, "sites": [["Ca", "2g", 0, 0.5, 0.2566], ["Au", "1a", 0, 0, 0], ["Au", "2g", 0, 0.5, 0.6367], ["In", "1b", 0.5, 0.5, 0], ["Ge", "1c", 0.5, 0.5, 0.5], ["Ge", "1d", 0, 0, 0.5], ["Ge", "2g", 0, 0.5, 0.853]], "relaxed_in": "r²SCAN", "starting_structure": "a guess, made by putting other elements into a known structure and scaling its cell"}, "ground_state": {"method": "r²SCAN", "program": "dft", "energy_above_hull_meV_per_atom": 96, "magnetic_order": "none"}, "notes_on_the_results": {"notes": ["The free electrons' plasma energy is 4.23 eV (4.8 across c and 2.9 along c). The plasmon is given for light polarised across c, where the crystal conducts best. That polarisation's ε₁ first rises through zero at 1.70 eV, but with an ε₂ of 13 that is too damped to count as a plasmon. The lowest zero that is sharp, or has little loss, is the plasmon at 13.51 eV.", "Up to 8 eV, the mean ε₂ of the transitions between bands has a local peak of 21 at 1.9 eV. For light polarised across c, the ε₂ of the transitions between bands is already over 1 at 0.3 eV, the lowest energy that is looked at, so no onset is given. A clear window, in which it stays under 1 just above the plasmon, is looked for only where the plasmon lies under 5 eV.", "At 633 nm, by axis, ε is 2.1 + 16i across c and 3.7 + 32i along c. Depending on the polarisation, it reflects 47% across c and 59% along c, a contrast of 12 points.", "The absorption of a small sphere of it in water has no strong, clear peak between 0.5 and 5 eV, but rises to 85 μm² per μm³ by 5 eV. The sphere's plasmon needs ε₁ near −3.5 and a small ε₂.", "From 2.20 eV to 2.94 eV, ε₁ is negative for one polarisation and positive for another, and that is the widest of several such stretches. But to count as hyperbolic it has to be larger in size than ε₂ in both, and no such range is 0.05 eV wide. Within that stretch it comes nearest at 2.72 eV, where ε is 1.2 + 16i across c and −1.5 + 20i along c."]}, "run_times": {"this_property": ["r²SCAN single point with independent-particle optics (10 atoms, 294 k-points, 147-point k-mesh for the optics, 145 bands, k·p interpolation between the k-points): 60 s on 4 vCPUs (AMD EPYC)."]}}